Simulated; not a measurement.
{"formula": "TiIrSi", "space_group": "Pnma", "property": "surface energy and work function", "of": {"face": "(0 0 1)", "termination": "Ti, with Si at 0.41 Å beneath it as cut"}, "method": {"name": "r²SCAN on a slab", "program": "dft", "known_error": "In our r²SCAN tests, work functions were 0.2 eV too low on average and up to 0.7 (37 faces of 16 crystals), and five elements' mean surface energies within 21% of measurement; compounds' are untested."}, "notes": ["The surface stress is rough: in our test on one face of a metal, it went from 0.8 to 1.9 N/m with the mesh and the thickness.", "The cut breaks 24.9 Ti–Ir (2.87 to 2.90 Å), 16.6 Ti–Si (2.71 Å), 8.3 Ir–Si (2.38 Å) and 8.3 Ti–Ti (3.29 Å) bonds per nm², for the two new faces together.", "The slab is bare and stoichiometric. A learned potential (PET-OMat) chose its cut and starting positions, from which r²SCAN relaxed it. A reconstruction may have been missed, and no other thickness was tried.", "The values leave out spin–orbit coupling."], "values": {"surface_energy_J_per_m2": 2.66, "work_function_eV": 3.98, "tensile_surface_stress_averaged_over_directions_N_per_m": 2.8, "outer_atoms_move_out_from_slab_middle_A": {"Ti": -0.16}}, "structure": {"cell": {"a": 6.259, "b": 3.85, "c": 7.2}, "sites": [["Ti", "4c", 0.0229, 0.25, 0.18], ["Ir", "4c", 0.156, 0.25, 0.5621], ["Si", "4c", 0.2726, 0.25, 0.8764]], "relaxed_in": "r²SCAN", "starting_structure": "a calculated one from the Materials Project", "slab": {"atoms": 24, "thickness_A": 14.4, "surface_cell": {"a": 3.85, "b": 6.26, "gamma": 90.0}}}, "ground_state": {"method": "r²SCAN", "program": "dft", "energy_above_hull_meV_per_atom": 0, "magnetic_order": "none"}, "run_times": {"this_property": ["The learned potential PET-OMat, first guess at the structure, which DFT may not use (12 atoms): 14 s on 4 vCPUs (Intel Xeon).", "The learned potential PET-OMat, screening and relaxations of candidate slabs, 3 runs (at most 112 atoms): from 36 s (1 face) to 2.2 min (13 faces) on 16 vCPUs (Intel Xeon), summing to 3.5 min.", "r²SCAN relaxation in a fixed cell, 3 runs (cell with vacuum): from 41 s (24 atoms, 60 k-points, 6 steps) to 78 s (60 atoms, 24 k-points, 6 steps) on 16 vCPUs (AMD EPYC), summing to 3.0 min.", "r²SCAN single point, 4 runs: from 20 s (12 atoms, 1,350 k-points) to 52 s (60 atoms, 48 k-points, cell with vacuum) on 16 vCPUs (AMD EPYC), summing to 2.6 min.", "r²SCAN single point, 2 runs (12 atoms): 77 s (1,320 k-points) and 2.6 min (1,296 k-points) on 4 vCPUs.", "Together these used 2.7 vCPU-hours.", "These runs were for 3 cuts of its faces together."]}}